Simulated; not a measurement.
{"formula": "Gd2Mg3Ni2", "space_group": "Cmmm", "property": "magnetic ground state among collinear orders", "method": {"name": "r²SCAN", "program": "dft", "known_error": "On compounds whose moments are Gd's in our tests, it told rightly whether a magnet has a net moment or is an antiferromagnet in 74 of 88, and gave a net moment to 14 of the 68 antiferromagnets. Its competing phases and elements may have used one too. Put on one zero, their energies agreed within 0.13 meV per atom in nine of ten, but about one magnetic run in fifty ended in another state."}, "notes": ["The moments are spins alone, and a site's is that within a sphere whose radius is about 0.4 of its atom's shortest bond.", "r²SCAN can choose the wrong magnetic order in a metal."], "caution": "Some of these results are doubtful; see the notes after them.", "structure": {"cell": {"a": 3.888, "b": 21.239, "c": 3.689}, "sites": [["Gd", "4i", 0, 0.1768, 0], ["Mg", "2a", 0, 0, 0], ["Mg", "4j", 0, 0.4202, 0.5], ["Ni", "4j", 0, 0.2867, 0.5]], "relaxed_in": "r²SCAN", "starting_structure": "a calculated one from the Open Quantum Materials Database"}, "values": {"magnetic_order": "antiferromagnetic", "kind_of_order_is_decided_in_this_method": true, "net_moment_μB_per_formula_unit": 0.0, "site_moments_μB": {"Gd": [7.09, -7.09]}, "list_of_orders": [{"order": "the ground state's order (spins opposed in all of the Gd–Gd pairs at 3.67 Å, all at 3.69 Å and all at 7.51 Å)", "energy_meV_per_magnetic_atom": -8.6}, {"order": "spins opposed in all of the Gd–Gd pairs at 3.67 Å, all at 3.69 Å and none at 7.51 Å", "energy_meV_per_magnetic_atom": -3.1}, {"order": "spins opposed in none of the Gd–Gd pairs at 3.67 Å, none at 3.69 Å and all at 7.51 Å", "energy_meV_per_magnetic_atom": 0.0}, {"order": "parallel spins", "energy_meV_per_magnetic_atom": 0}]}, "ground_state": {"method": "r²SCAN", "program": "dft", "energy_above_hull_meV_per_atom": 5}, "notes_on_the_results": {"notes": ["By their coarse meshes of k-points, the list's energies can be several meV off.", "Spins are opposed in all of the Gd–Gd pairs at 3.67 Å and in all at 3.69 Å.", "This is the lowest state found from 12 collinear starts. The list's distances and energies, per Gd, are from rougher runs with fewer k-points, on the structure relaxed from parallel spins. With the full k-points, and relaxed only where that promised a gain, this state lies 10.3 meV per Gd below parallel spins. Relaxing this order promised next to no gain, so its structure is the one to which the parallel start relaxed. The list leaves out further states, from +0.9 up."]}}